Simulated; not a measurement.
{"formula": "NaErO2", "space_group": "C2/c", "property": "band gap under pressure", "method": {"name": "r²SCAN, from cells of slightly less and more volume with the shape and atoms relaxed, at 0 K", "program": "our DFT code", "known_error": "In our tests of r²SCAN on nine mostly stiff crystals without moments, the gap's dE/d ln V was on average 1.0 eV from the measured one and its dE/dP 7 meV per GPa, though a soft crystal's error per GPa can be many times that; none of those tests used our PAW files with 4f in the core."}, "notes": ["With 4f held in the core, the band edges are those of the other electrons, and the real crystal may have a 4f level between them.", "The remaining notes are on the crystal's structure and ground state.", "Er is calculated as trivalent, with its 4f electrons held in the core, so their moment and levels are left out. Its PAW file is pslibrary's, regenerated with an added f projector that was set by agreement with VASP.", "The gap in r²SCAN is usually too narrow, but the 4f levels that are left out, above all Pr's and Tb's, can really lie inside a wide gap, and make the real one narrower still."], "values": {"gap_slope_with_pressure_meV_per_GPa": 82.6, "gap_slope_with_log_volume_eV": -8.53, "least_direct_gap_slope_with_log_volume_eV": -8.53, "hydrostatic_bulk_modulus_GPa": 103}, "structure": {"cell": {"a": 6.565, "b": 13.037, "c": 5.847, "beta": 122.92}, "sites": [["Na", "4e", 0, 0.0557, 0.25], ["Na", "4e", 0, 0.8198, 0.25], ["Er", "4e", 0, 0.3067, 0.25], ["Er", "4e", 0, 0.5672, 0.25], ["O", "8f", 0.2056, 0.4365, 0.2082], ["O", "8f", 0.2296, 0.3119, 0.7099]], "relaxed_in": "r²SCAN", "starting_structure": "a measured one from the Crystallography Open Database"}, "ground_state": {"method": "r²SCAN", "program": "our DFT code", "energy_above_hull_meV_per_atom": 0, "band_gap_eV": 4.98, "magnetic_order_without_4f_moments": "none"}, "notes_on_the_results": {"notes": ["With 2% less and more volume (steps of 0.02 in ln V), and the shape and atoms relaxed, the pressure changes by +2.16 and −1.97 GPa, which is a bulk modulus of 103 GPa. Each 1% of volume changes a by 0.22%, b by 0.20% and c by 0.38%, and the angles too.", "The r²SCAN gap changes by +172 meV when squeezed and by −169 meV when stretched, so dE/d ln V is −8.53 eV and dE/dP is 82.6 meV per GPa.", "The gap stays direct, so the least direct gap has nearly the same slope."]}, "run_times": {"this_property": ["Our DFT code, r²SCAN relaxation in a fixed cell, 7 runs (16 atoms, 180 k-points): from 13 s (3 steps) to 29 s (4 steps) on 16 vCPUs (AMD EPYC), summing to 2.4 min.", "Our DFT code, r²SCAN single point with band energies (16 atoms, 48 k-points, bands at 51 k-points): 11 s on 4 vCPUs (AMD EPYC).", "Our DFT code, r²SCAN single point with band energies, 2 runs (16 atoms, 48 k-points, bands at 60 k-points): 7 s each on 16 vCPUs (AMD EPYC).", "Together these used 42 vCPU-minutes."]}}